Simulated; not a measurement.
{"series": "As on O's site in different crystals, at a charge of 0, as a scatterer of heat", "what_changes": "the host, in order of its own conductivity", "about": "These values are gathered from the members' own records, and the series may have further members that aren't given here. A pair of members is compared in the methods that have both. The methods disagree on it if two put it in opposite orders, each by more than any stated margin, and it's otherwise too close to tell if one is within that margin. Signs are counted likewise. A percentage is null where the mean size is within the margin. Agreement between methods doesn't show that they're right.", "quantities": [{"quantity": "the thermal resistivity that 1e20 defects per cm³ add at 300 K, in m K/kW", "methods_and_checks": ["Each value is from VASP's force constants in that method, our T-matrix for one defect, and phono3py's Boltzmann equation, with our own sum over the three lowest branches. HSE06 and PBEsol take part of their force constants from r²SCAN, so the three aren't independent. Scattering by free carriers is left out, and for dopants that give them the measured added resistivity is typically four times r²SCAN's. For other impurities r²SCAN's is typically off by a factor of 1.6, either way. Both missed our pass mark of 1.5. Defects nearly always lower the conductivity, so the tally of signs says little here."], "members": [{"member": "ordered InGaZnO4", "note": "It's at 3a (0, 0, 0.3548).", "r²SCAN": 28.3, "HSE06": 27.7, "PBEsol": 28.6}, {"member": "Al2O3", "r²SCAN": 13.5, "HSE06": 13.7, "PBEsol": 14.0}, {"member": "ZnO", "r²SCAN": 22.3, "HSE06": 23.4, "PBEsol": 23.6}, {"member": "MgO", "r²SCAN": 13.5, "HSE06": 13.4, "PBEsol": 14.3}, {"member": "BeO", "r²SCAN": 6.26}], "agreement": {"all methods": {"on_each_member's_sign": {"agree": 4, "disagree": 0}, "on_each_pair's_order": {"agree": 5, "disagree": 1}}, "HSE06 against r²SCAN": {"on_each_member's_sign": {"agree": 4, "disagree": 0}, "on_each_pair's_order": {"agree": 5, "disagree": 0, "too_close_to_tell": 1}, "mean_difference": 0.15, "mean_absolute_difference_as_percent_of_the_mean_size": 2.6, "mean_absolute_difference_in_changes_between_members_as_percent_of_their_mean_size": 10.2}, "PBEsol against r²SCAN": {"on_each_member's_sign": {"agree": 4, "disagree": 0}, "on_each_pair's_order": {"agree": 5, "disagree": 0, "too_close_to_tell": 1}, "mean_difference": 0.725, "mean_absolute_difference_as_percent_of_the_mean_size": 3.7, "mean_absolute_difference_in_changes_between_members_as_percent_of_their_mean_size": 6.2}}}, {"quantity": "the fall in the conductivity, as a mean over directions, at 300 K with 1e20 defects per cm³, in per cent", "methods_and_checks": ["Each value is from VASP's force constants in that method, our T-matrix for one defect, and phono3py's Boltzmann equation, with our own sum over the three lowest branches. HSE06 and PBEsol take part of their force constants from r²SCAN, so the three aren't independent. Scattering by free carriers is left out, and for dopants that give them the measured added resistivity is typically four times r²SCAN's. For other impurities r²SCAN's is typically off by a factor of 1.6, either way. Both missed our pass mark of 1.5. Defects nearly always lower the conductivity, so the tally of signs says little here."], "members": [{"member": "ordered InGaZnO4", "note": "It's at 3a (0, 0, 0.3548).", "r²SCAN": 41.1, "HSE06": 41.3, "PBEsol": 40.0}, {"member": "Al2O3", "r²SCAN": 34.4, "HSE06": 33.4, "PBEsol": 33.4}, {"member": "ZnO", "r²SCAN": 50.5, "HSE06": 54.7, "PBEsol": 50.9}, {"member": "MgO", "r²SCAN": 40.4, "HSE06": 40.8, "PBEsol": 42.0}, {"member": "BeO", "r²SCAN": 68.5}], "agreement": {"margin": 1.0, "all methods": {"on_each_member's_sign": {"agree": 4, "disagree": 0}, "on_each_pair's_order": {"agree": 5, "disagree": 0, "too_close_to_tell": 1}}, "HSE06 against r²SCAN": {"on_each_member's_sign": {"agree": 4, "disagree": 0}, "on_each_pair's_order": {"agree": 5, "disagree": 0, "too_close_to_tell": 1}, "mean_difference": 0.95, "mean_absolute_difference_as_percent_of_the_mean_size": 3.5, "mean_absolute_difference_in_changes_between_members_as_percent_of_their_mean_size": 32.2}, "PBEsol against r²SCAN": {"on_each_member's_sign": {"agree": 4, "disagree": 0}, "on_each_pair's_order": {"agree": 5, "disagree": 0, "too_close_to_tell": 1}, "mean_difference": -0.025, "mean_absolute_difference_as_percent_of_the_mean_size": 2.5, "mean_absolute_difference_in_changes_between_members_as_percent_of_their_mean_size": 19.4}}}, {"quantity": "the guest's mean stiffness against being moved alone, as a change in per cent from that of the atom that it replaces", "methods_and_checks": ["Each value is from VASP's force constants in that method, our T-matrix for one defect, and phono3py's Boltzmann equation, with our own sum over the three lowest branches. HSE06 and PBEsol take part of their force constants from r²SCAN, so the three aren't independent. Scattering by free carriers is left out, and for dopants that give them the measured added resistivity is typically four times r²SCAN's. For other impurities r²SCAN's is typically off by a factor of 1.6, either way. Both missed our pass mark of 1.5."], "members": [{"member": "ordered InGaZnO4", "note": "It's at 3a (0, 0, 0.3548).", "r²SCAN": -5.0, "HSE06": -9.0, "PBEsol": -6.0}, {"member": "Al2O3", "r²SCAN": 40.0, "HSE06": 38.0, "PBEsol": 39.0}, {"member": "ZnO", "r²SCAN": -7.0, "HSE06": -12.0, "PBEsol": -7.0}, {"member": "MgO", "r²SCAN": 72.0, "HSE06": 66.0, "PBEsol": 70.0}, {"member": "BeO", "r²SCAN": 14.0}], "agreement": {"margin": 2.0, "all methods": {"on_each_member's_sign": {"agree": 4, "disagree": 0}, "on_each_pair's_order": {"agree": 5, "disagree": 0, "too_close_to_tell": 1}}, "HSE06 against r²SCAN": {"on_each_member's_sign": {"agree": 4, "disagree": 0}, "on_each_pair's_order": {"agree": 5, "disagree": 0, "too_close_to_tell": 1}, "mean_difference": -4.25, "mean_absolute_difference_as_percent_of_the_mean_size": 13.7, "mean_absolute_difference_in_changes_between_members_as_percent_of_their_mean_size": 4.6}, "PBEsol against r²SCAN": {"on_each_member's_sign": {"agree": 4, "disagree": 0}, "on_each_pair's_order": {"agree": 5, "disagree": 0, "too_close_to_tell": 1}, "mean_difference": -1.0, "mean_absolute_difference_as_percent_of_the_mean_size": 3.2, "mean_absolute_difference_in_changes_between_members_as_percent_of_their_mean_size": 2.1}}}]}